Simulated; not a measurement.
{"title": "A matched pair for the selective deposition of Ru: Ru(EtCp)₂, with no inhibitor, on oxidised TiN and on SiOCH", "precursor": "Ru(EtCp)₂ [bis(ethylcyclopentadienyl)ruthenium]", "co-reactant": "H₂ [hydrogen]", "series": ["Selective deposition: Ru(EtCp)₂ [bis(ethylcyclopentadienyl)ruthenium], with no inhibitor, on two surfaces. The first is each member in turn, and the second is methylated amorphous SiO₂ (a model of SiOCH), with 2.8 Si–CH₃ and 1.4 OH per nm²"], "method": "Plane-wave PAW DFT, on periodic slabs. Learned potentials quenched any glass and proposed the poses and paths, and r²SCAN+rVV10 refined the lowest, so it gives the structures, bond lengths and charges. The other functionals' energies are single points on those structures, with hybrids only where the slab has a gap. A lower pose or path may exist, and only a few sorts of first reaction were searched.", "known_errors": "Such calculations failed our test of whether they predict a measured selectivity. A kinetic rule, which we fixed beforehand, turned their energies into a call of growth on one surface, on the other, or with no selectivity. It was right for 22 of 50 published cases (44%), where always saying “no selectivity” is right for 25. Of the 25 selective cases it got 6 and had 3 backwards, and it called 9 of the other 25 selective. Where all the functionals agreed it was right for 19 of 38. On 24 further cases it got 11, as does that same guess. This tests the slabs, the energies and that rule together, and says nothing of any one energy's accuracy. The simpler comparisons of rates that are given here weren't tested themselves, and neither they nor the methods' agreement should be read as a forecast of whether or where a film grows. Each surface is one small, ideal patch, which is taken to stay as it is. A rate is that of the most reactive site that was found, however scarce, so a face with few such sites can seem as reactive as one with many. Steps, grain boundaries, dirt, later reactions, the precursor's decomposition in the gas and the growth of nuclei are left out, so a ratio of first steps' rates isn't a film's selectivity. This method's transition states missed our check against measurements: r²SCAN+rVV10 put 18 of 19, mostly of small molecules on silicon and metals, lower against the gas than experiments do, and was off by 0.38 eV on average (76% of their mean size, or 3.7 decades in a rate at 250 °C), and rev-vdW-DF2 by 0.30 eV (59%). A second check judged r²SCAN+rVV10's mean errors by pass marks that we fixed beforehand. Its measurements are mostly of small molecules, and its desorptions mostly of weakly bound ones, near 200 K. The 55 free-energy barriers to desorption from metals were 22% off, mostly too high, which passes, but is no better than guessing one value for all (rev-vdW-DF2 was 30% off, mostly too low, and misses). Without Au and Ag r²SCAN+rVV10's error is 32%, which would miss. The 31 on bare oxides and graphite were 18% off, which passes (rev-vdW-DF2 was 29% off, and misses). The 20 prefactors of desorption were 1.5 decades off, mostly too high, which only just passes, but is no better than guessing one value for all. The 16 free-energy barriers to a first reaction on metals were 26% off, mostly too low, which misses (rev-vdW-DF2 was 26% off, mostly too low, and misses). The 14 free-energy barriers to a layer's decomposition on metals were 51% off, mostly too high, which misses, and is no better than guessing one value for all (rev-vdW-DF2 was 50% off, and misses). The worst was four times too high, in a perfect layer that left its fragments no free site, and 3 more layers gave no value. The 10 chances that a precursor reacts at a collision were 4.2 decades off, too high in 8, which misses, and is no better than guessing one value for all (rev-vdW-DF2 was 4.0 decades off, too high in 8, and misses). About half of those references are our estimates from the dose that saturates a face, whereas the calculation is for its best site. The 12 chances that H₂ or CH₄ reacts at a collision with a metal were 1.6 decades off, too high in 12, which passes (rev-vdW-DF2 was 1.0 decades off, too high in 10, and passes). The 43 full layers' densities were 27% off, which misses. On metals the outcome was right for 42 of 43 molecules that react on heating, and 18 of 27 that leave whole, which misses. Another 5 of its slowest cases hadn't ended. No rate was checked for a precursor of Mo, Ru or Hf, on a native oxide, or for any precursor on a layer. Our oxidised TiN ends in a closed, ordered layer, in which each O is bonded to three Ti, with no terminal OH or open Ti. In r²SCAN+rVV10 at 250 °C, eight inhibitors reacted 3 to 26 decades more slowly on it than on our amorphous TiO₂, so a real, disordered oxide on TiN may be far more reactive. The SiOCH slab may not be in its lowest form. ", "definitions": "Energies are electronic ones, in eV, with no zero-point term. A binding energy, a top and a reaction energy count from the surface and the molecule apart, and are negative where they lie lower. A reaction's top is its highest saddle, or what stands in for one, and its products may lie higher still. Its barrier is that top above the whole molecule's bound state, as it's given. No barrier was searched between that state and the gas or a path's start, so the desorption barrier is taken as the binding's size. A reaction's values are those of the site where its path was followed, and its product may lie lower at another. A table of the fastest reaction's rates takes each method's own fastest at each temperature. A star marks what is bound to the surface, and ·H a molecule or ligand that has taken up a hydrogen.", "rates": {"about": "Rates are by transition-state theory, from each named method's energies on r²SCAN+rVV10's structures, with a value for each temperature. The spread is the range of the methods' logarithms. rev-vdW-DF2 and optB88-vdW are close kin, so their agreement shows little. Gases are ideal, with their translation, rigid rotation, symmetry number and spin. Calculated vibrations are r²SCAN+rVV10's harmonic ones, of the whole molecule and of the surface's light atoms that it engages. A small imaginary one counts as real, and any under 50 cm⁻¹ is raised to that. Estimated vibrations come from a rule of ours, which turns a gas's rigid motions into soft vibrations and is fitted to calculated ones, so their prefactors are only typical ones. On 919 calculated states, most of them outside that fit, it misses the free energy's thermal part by 12% on average (about 13-fold in a rate at 280 °C), and by far more with bulky ligands, so it's shifted to match a like calculated state where there is one. Every site is taken to cover 0.2 nm², to match the calculated one, to ignore its neighbours and to trap each molecule that strikes it while it's empty. Desorption follows from that by detailed balance. “At once” marks a constant over kT/h, about 10¹³ s⁻¹, where this theory fails and no spread is given. A reaction's rate is how fast an unreacted site is converted for good, if that were its only reaction. A product can fall back until its by-product leaves, or until a further step uses it up, which is assumed to take a second. Only the time that a site spends unreacted is counted, so a rate can exceed that step's. The rate includes the wait for a molecule, so it can't exceed the collisions, and methods that all reach that limit may still differ on the barrier. Tunnelling, other conformers and a weakly bound molecule's free gliding are left out, so the spread isn't the whole error. These are single steps on an ideal face, and not rates of growth.", "celsius": [150, 250, 350], "pressures_Pa": {"precursor": 10, "co-reactant": 100}}, "surfaces": {"oxidised TiN": {"is": "TiN(111), with a full layer of O in the places of the next N, and H on one O in three", "note": "The full, ordered layer is an idealised ending.", "work_function_eV": {"r²SCAN+rVV10": 3.53}}, "SiOCH": {"is": "methylated amorphous SiO₂ (a model of SiOCH), with 2.8 Si–CH₃ and 1.4 OH per nm²", "note": "This is one patch of 1.5 nm² of one glass, whose sites differ from each other and from other patches'. It has strained small rings, and hollows about 5 Å deep. Its methyls are all on top, where a real low-k film also has them inside, and often pores.", "slab's_band_edges_from_the_vacuum_eV": {"r²SCAN+rVV10": {"highest_filled": -7.73, "lowest_empty": -1.43}, "HSE06-D3(BJ)": {"highest_filled": -8.57, "lowest_empty": -1.24}}}}, "precursor_on_the_clean_surfaces": {"SiOCH": {"cell": "1.45 nm², 109 atoms before the gas, 1×1 k-points and 540 eV", "whole_molecule": {"shortest_distances_Å": {"its C to the face's H": 2.1}, "bader_charge_of_the_bound_molecule_e": 0.03, "binding_energy_eV": {"r²SCAN+rVV10": -0.84, "rev-vdW-DF2": -0.77, "optB88-vdW": -1.1, "HSE06-D3(BJ)": -0.97, "ωB97M-V": -0.9, "spread": "0.33 eV (39%)"}, "vibrations": "calculated", "desorption": {"log10_prefactor_per_second_at_250_C": 17.3, "log10_rate_constant_per_second": {"r²SCAN+rVV10": [8.6, 10.3, 11.4], "rev-vdW-DF2": [9.3, 10.9, 11.9], "optB88-vdW": [5.5, 7.8, 9.3], "HSE06-D3(BJ)": [7.0, 9.0, 10.3], "ωB97M-V": [7.8, 9.6, 10.8], "spread": [3.8, 3.1, 2.6]}}}, "fastest_reaction_by_r²SCAN+rVV10_at_250_C": {"equation": "O–H* + Ru(EtCp)₂ → O–Ru(EtCp)* + EtCpH", "doubts": ["Some of these results are doubtful; see the notes after them."], "sort": "exchange of its EtCp with the face's O–H", "lengths_at_its_top_Å": {"O–H, parting": 1.24, "H–C, forming": 1.35, "Ru–O, forming": 2.17}, "barrier_eV": {"r²SCAN+rVV10": 2.02, "rev-vdW-DF2": 1.98, "optB88-vdW": 1.91, "HSE06-D3(BJ)": 2.21, "ωB97M-V": 2.35, "spread": "0.44 eV (22%)"}, "top_eV": {"r²SCAN+rVV10": 1.18, "rev-vdW-DF2": 1.2, "optB88-vdW": 0.81, "HSE06-D3(BJ)": 1.24, "ωB97M-V": 1.44, "spread": "0.63 eV (53%)"}, "reaction_energy_with_the_by_product_in_the_gas_eV": {"r²SCAN+rVV10": 1.98, "rev-vdW-DF2": 1.89, "optB88-vdW": 1.57, "HSE06-D3(BJ)": 1.96, "ωB97M-V": 2.02, "spread": "0.45 eV (23%)"}, "desorption_barrier_of_the_by_product_eV": {"r²SCAN+rVV10": 1.73, "rev-vdW-DF2": 1.62, "optB88-vdW": 1.71, "HSE06-D3(BJ)": 1.57, "ωB97M-V": 1.57, "spread": "0.16 eV (9%)"}, "vibrations": "calculated", "log10_prefactor_per_second_at_250_C": 12.2, "notes_on_the_results": {"doubts": ["A stretch of its way has no located saddle, and a higher one may lie there."]}}, "log10_rate_of_the_fastest_reaction_per_site_per_second": {"r²SCAN+rVV10": [-18.6, -14.5, -11.5], "rev-vdW-DF2": [-17.8, -13.6, -10.9], "optB88-vdW": [-13.9, -10.6, -8.3], "HSE06-D3(BJ)": [-18.7, -14.3, -11.4], "ωB97M-V": [-19.5, -15.1, -12.5], "spread": [5.6, 4.5, 4.2]}}}, "co_reactant_on_the_clean_surface": {"oxidised TiN": {"cell": "0.93 nm², 112 atoms before the gas, 3×3 k-points and 540 eV", "whole_molecule": {"shortest_distances_Å": {"its H to the face's H": 2.23}, "bader_charge_of_the_bound_molecule_e": 0.0, "binding_energy_eV": {"r²SCAN+rVV10": -0.08, "rev-vdW-DF2": -0.08, "optB88-vdW": -0.1, "spread": "0.02 eV"}, "vibrations": "calculated", "desorption": {"log10_prefactor_per_second_at_250_C": 12.7, "log10_rate_constant_per_second": {"r²SCAN+rVV10": [12.8, 12.8, 12.8], "rev-vdW-DF2": [12.8, 12.8, 12.8], "optB88-vdW": [12.6, 12.6, 12.6], "spread": [0.2, 0.2, 0.2]}}}, "fastest_reaction_by_r²SCAN+rVV10_at_250_C": {"equation": "OH* + H₂ → H* + H₂O", "sort": "condensation of its H–H with the face's O–H group", "lengths_at_its_top_Å": {"H–H, parting": 1.14, "H–O, forming": 1.04, "Ti–H, forming": 1.76}, "barrier_eV": {"r²SCAN+rVV10": 2.64, "rev-vdW-DF2": 2.62, "optB88-vdW": 2.71, "spread": "0.09 eV (3%)"}, "top_eV": {"r²SCAN+rVV10": 2.56, "rev-vdW-DF2": 2.54, "optB88-vdW": 2.6, "spread": "0.06 eV (2%)"}, "reaction_energy_with_the_by_product_in_the_gas_eV": {"r²SCAN+rVV10": 1.66, "rev-vdW-DF2": 1.53, "optB88-vdW": 1.62, "spread": "0.13 eV (8%)"}, "desorption_barrier_of_the_by_product_eV": {"r²SCAN+rVV10": 0.65, "rev-vdW-DF2": 0.59, "optB88-vdW": 0.62, "spread": "0.06 eV (9%)"}, "vibrations": "calculated", "log10_prefactor_per_second_at_250_C": 10.5}, "log10_rate_of_the_fastest_reaction_per_site_per_second": {"r²SCAN+rVV10": [-27.7, -21.6, -17.6], "rev-vdW-DF2": [-27.4, -21.4, -17.4], "optB88-vdW": [-28.1, -22.0, -17.9], "spread": [0.7, 0.6, 0.5]}, "other_reactions": [{"equation": "H₂ → H* + H*", "r²SCAN+rVV10": {"top_eV": 2.7, "reaction_energy_eV": 1.2}}]}}, "co_reactant_on_what_the_precursor_leaves_at_250_C": {"oxidised TiN": {"the_fragment": "It's the product of O–H* + Ru(EtCp)₂ → O–Ru(EtCp)* + EtCpH. The fragment is taken as given. That first reaction has doubts of its own. An atom that is called the face's may be the fragment's.", "cell": "0.93 nm², 128 atoms before the gas, 3×3 k-points and 540 eV", "whole_molecule": {"shortest_distances_Å": {"its H to the face's O": 2.45}, "bader_charge_of_the_bound_molecule_e": 0.0, "binding_energy_eV": {"r²SCAN+rVV10": -0.1, "rev-vdW-DF2": -0.11, "optB88-vdW": -0.14, "spread": "0.04 eV (40%)"}, "vibrations": "calculated", "desorption": {"log10_prefactor_per_second_at_250_C": 12.6, "log10_rate_constant_per_second": {"r²SCAN+rVV10": [12.5, 12.5, 12.5], "rev-vdW-DF2": [12.4, 12.4, 12.4], "optB88-vdW": [12.2, 12.2]}}}, "fastest_reaction_by_r²SCAN+rVV10_at_250_C": {"equation": "Ru(EtCp)* + H₂ → RuH* + EtCpH", "doubts": ["Some of these results are doubtful; see the notes after them."], "sort": "transfer of its hydrogen to the fragment's EtCp", "lengths_at_its_top_Å": {"H–H, parting": 2.83, "H–C, forming": 1.1, "Ru–H, forming": 1.58}, "reaction_energy_with_the_by_product_in_the_gas_eV": {"r²SCAN+rVV10": 2.7, "rev-vdW-DF2": 2.6, "optB88-vdW": 2.68, "spread": "0.10 eV (4%)"}, "desorption_barrier_of_the_by_product_eV": {"r²SCAN+rVV10": 2.86, "rev-vdW-DF2": 2.71, "optB88-vdW": 2.78, "spread": "0.15 eV (5%)"}, "vibrations": "calculated", "log10_prefactor_per_second_at_250_C": 9.9, "notes_on_the_results": {"doubts": ["By r²SCAN+rVV10 at 250 °C its product mostly falls back, so its rate rests on the assumed further step, and would be higher if that is quicker."]}}, "other_reactions": [{"equation": "Ru(EtCp)* + H₂ → RuH(EtCp)* + H*, with that H on an atom that held the fragment", "r²SCAN+rVV10": {"reaction_energy_eV": 0.32}, "notes_on_the_results": {"doubts": ["At 250 °C its product mostly falls back."]}}]}, "SiOCH": {"the_fragment": "It's the product of O–H* + Ru(EtCp)₂ → O–Ru(EtCp)* + EtCpH. The fragment is taken as given. By r²SCAN+rVV10 at 250 °C and 10 Pa it forms at 10^-14.5 s⁻¹ for each site. That first reaction has doubts of its own. An atom that is called the face's may be the fragment's.", "cell": "1.45 nm², 125 atoms before the gas, 1×1 k-points and 540 eV", "whole_molecule": {"shortest_distances_Å": {"its H to the face's Ru": 1.72}, "its_most_stretched_bond": "H–H, by 15%", "bader_charge_of_the_bound_molecule_e": -0.03, "binding_energy_eV": {"r²SCAN+rVV10": -0.53, "rev-vdW-DF2": -0.43, "optB88-vdW": -0.41, "HSE06-D3(BJ)": -0.53, "ωB97M-V": -0.49, "spread": "0.12 eV (23%)"}, "vibrations": "calculated", "desorption": {"log10_prefactor_per_second_at_250_C": 15.3, "log10_rate_constant_per_second": {"r²SCAN+rVV10": [10.1, 11.1, 11.8], "rev-vdW-DF2": [11.3, 12.1, 12.6], "optB88-vdW": [11.5, 12.2, 12.7], "HSE06-D3(BJ)": [10.1, 11.1, 11.8], "ωB97M-V": [10.6, 11.5, 12.1], "spread": [1.4, 1.1, 0.9]}}}, "fastest_reaction_by_r²SCAN+rVV10_at_250_C": {"equation": "Ru(EtCp)* + H₂ → RuH* + EtCpH", "doubts": ["Some of these results are doubtful; see the notes after them."], "sort": "transfer of its hydrogen to the fragment's EtCp", "lengths_at_its_top_Å": {"H–H, parting": 2.02, "H–C, forming": 1.5, "Ru–H, forming": 1.54}, "reaction_energy_with_the_by_product_in_the_gas_eV": {"r²SCAN+rVV10": 3.14, "rev-vdW-DF2": 3.48, "optB88-vdW": 3.49, "HSE06-D3(BJ)": 3.05, "ωB97M-V": 3.08, "spread": "0.44 eV (14%)"}, "the_same_with_the_product_settled_to_a_lower_form_which_the_rates_do_not_use_eV": {"r²SCAN+rVV10": 3.03, "rev-vdW-DF2": 3.35, "optB88-vdW": 3.36, "HSE06-D3(BJ)": 2.93, "ωB97M-V": 2.91, "spread": "0.45 eV (15%)"}, "desorption_barrier_of_the_by_product_eV": {"r²SCAN+rVV10": 3.23, "rev-vdW-DF2": 3.51, "optB88-vdW": 3.51, "HSE06-D3(BJ)": 3.06, "ωB97M-V": 2.91, "spread": "0.60 eV (19%)"}, "vibrations": "calculated", "log10_prefactor_per_second_at_250_C": 13.3, "notes_on_the_results": {"doubts": ["By r²SCAN+rVV10 at 250 °C its product mostly falls back, so its rate rests on the assumed further step, and would be higher if that is quicker.", "Another proposed path, which might be lower, came to nothing in DFT.", "The total spin changes on its way, and that crossing wasn't calculated."]}}, "other_reactions": [{"equation": "Ru(EtCp)* + H₂ → RuH(EtCp)* + H*, with that H on an atom that held the fragment", "doubts": ["Some of these results are doubtful; see the notes after them."], "r²SCAN+rVV10": {"reaction_energy_eV": 0.22}, "notes_on_the_results": {"doubts": ["At 250 °C its product mostly falls back.", "Its reaction energy is that of a lower form of the product, to which no way was calculated."]}}]}}, "comparison": {"about": "These are calculated steps on ideal slabs, and no forecast of whether or where a film grows, even where the methods agree. A rule that we built on such steps called 22 of 50 published cases of selective deposition rightly (44%), where always saying “no selectivity” gets 25. What follows comes from the same states as the rates above. The precursor's uptake is how often an empty site gains it for at least a second. Where the bound molecule stays that long, every collision is assumed to count, less any that a calculated saddle before that state turns back. Otherwise it's the collisions times the chance of its likeliest reaction that leaves its central atom there. It has a range where a product can fall back or carry that atom off, or where the whole molecule, if it ignored its neighbours, would fill most sites but leaves within a second, as the further step that uses that state up takes a second or no time. Where r²SCAN+rVV10 has a by-product leave within that second, its calculated exit is the further step, and gives no range.", "log10_of_the_precursor's_uptake_on_oxidised TiN_over_that_on_SiOCH": {"r²SCAN+rVV10": ["2.2 to 22.8", 4.3, 2.8], "rev-vdW-DF2": ["1.0 to 4.0", 2.3, 1.3], "optB88-vdW": ["2.2 to 18.1", 3.9, 2.5], "spread": [18.8, 2.0, 1.5]}, "at_250_C": "By r²SCAN+rVV10, on oxidised TiN the precursor is taken up by reacting (O–H* + Ru(EtCp)₂ → O–Ru(EtCp)* + EtCpH), at under 10^-10 s⁻¹. On oxidised TiN part of that reaction's way has no calculated top, so the rate may be too high. On oxidised TiN that reaction may have an easier way than the one that is given, so the rate may be too low. On SiOCH the precursor is taken up by reacting (O–H* + Ru(EtCp)₂ → O–Ru(EtCp)* + EtCpH), at under 10^-10 s⁻¹. On SiOCH part of that reaction's way has no calculated top, so the rate may be too high. Its calculated uptake is at least tenfold faster on oxidised TiN by all 3 methods. It's under 10^-4 s⁻¹ on both by all 3 methods."}, "run_times": {"about": "Measured hours of all the calculations that this pair draws on, most of which other records share. A card is a GPU.", "programs": ["dft", "dft", "PET-MAD-S 1.6.0", "dft-python", "simple-dftd3 1.7"], "r²SCAN+rVV10": {"core_hours": 1959.96, "card_hours": 0.04}, "rev-vdW-DF2": {"core_hours": 65.79}, "optB88-vdW": {"core_hours": 68.88}, "HSE06-D3(BJ)": {"core_hours": 10.07, "card_hours": 0.12}, "ωB97M-V": {"core_hours": 32.08, "card_hours": 0.28}, "searches, and other runs": {"core_hours": 324.84, "card_hours": 0.11}}}